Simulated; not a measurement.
{"formula": "Ca2Ir2P", "space_group": "C2/c", "property": "Bader charges", "method": {"name": "r²SCAN, with Bader's analysis of the density", "program": "our DFT code", "known_error": "In our tests on over 100 crystals, our DFT code's and VASP's mean charges of an element differed by 0.01 e in the median, and by about 0.3 e at most, in perchlorates, where our DFT code's match a calculation with all the electrons."}, "notes": ["A Bader charge is not an oxidation state: in a salt it's usually smaller, and in an alloy it also counts how the atoms share the space.", "Our own script averages the atoms' charges, and gives any maximum of the density on a bond between two like atoms of a non-metal or metalloid to those atoms.", "Electrons between the atoms, as in an electride, count as an atom's unless the density has a maximum there.", "The values leave out spin–orbit coupling."], "values": {"mean_charges_e": {"Ca": 1.36, "Ir": -1.19, "P": -0.35}, "mean_basin_volumes_Å3": {"Ca": 13.6, "Ir": 26.4, "P": 19.0}}, "structure": {"cell": {"a": 9.459, "b": 5.771, "c": 7.355, "beta": 99.69}, "sites": [["Ca", "8f", 0.1505, 0.125, 0.1473], ["Ir", "8f", 0.1236, 0.3621, 0.5065], ["P", "4e", 0, 0.5688, 0.25]], "relaxed_in": "r²SCAN", "starting_structure": "a calculated one from the Alexandria database"}, "ground_state": {"method": "r²SCAN", "program": "our DFT code", "energy_above_hull_meV_per_atom": 64, "magnetic_order": "none"}, "run_times": {"this_property": ["Our DFT code, r²SCAN single point with Bader charges (10 atoms, 480 k-points): 18 s on 16 vCPUs (AMD EPYC)."]}}